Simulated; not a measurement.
{"formula": "Ba3Ga3NbSi2O14", "space_group": "P321", "property": "surface energy and band edges", "of": {"face": "(1 0 -1 1)", "terminations": ["O, with Ga at 0.13 Å beneath it as cut", "BaO, with O at 0.39 Å beneath it as cut"]}, "method": {"name": "r²SCAN on a slab", "program": "dft"}, "notes": ["The cut parts a slightly buckled plane of atoms, and a face that ends in the whole plane can have very different values.", "The cut breaks 10.4 Ba–O (2.74 to 3.02 Å), 3.9 Ga–O (1.82 Å) and 1.3 Si–O (1.65 Å) bonds per nm², for the two new faces together.", "The slab's two sides differ, so its energy and stress are their means, and any pair of numbers is in the order of the terminations.", "The slab is bare and stoichiometric. A learned potential (PET-OMat) chose its cut.", "The remaining notes are on the crystal's structure and ground state.", "In a wide-gap oxide of Ti, V, Nb, Ta, Mo or W, the gap in r²SCAN is typically 0 to 15% below the measured edge of absorption, by our tests."], "caution": "Some of these results are doubtful; see the notes after them.", "structure": {"cell": {"a": 8.537, "c": 5.2}, "sites": [["Ba", "3e", 0.4305, 0, 0], ["Ga", "3f", 0.7438, 0, 0.5], ["Nb", "1a", 0, 0, 0], ["Si", "2d", "1/3", "2/3", 0.4805], ["O", "2d", "1/3", "2/3", 0.7872], ["O", "6g", 0.1096, 0.8925, 0.7737], ["O", "6g", 0.1758, 0.701, 0.3549]], "relaxed_in": "r²SCAN", "starting_structure": "a calculated one from the Materials Project", "slab": {"atoms": 115, "thickness_A": 21.3, "surface_cell": {"a": 8.54, "b": 10.0, "gamma": 64.7}}}, "values": {"mean_surface_energy_J_per_m2": null, "ionisation_energy_eV": null, "electron_affinity_eV": null}, "ground_state": {"method": "r²SCAN", "program": "dft", "energy_above_hull_meV_per_atom": 0, "magnetic_order": "none"}, "notes_on_the_results": {"notes": ["As cut, the slab has an electric field inside, from a polar cut or from charge that passes between its sides, and it wasn't relaxed. Another termination of this face needn't have one. Such a field tilts a slab's levels, and makes its energy depend on its thickness. So its figures are unreliable, and none is given as a value."], "on_the_method": {"known_error": "None applies, since it gives no value."}}, "run_times": {"this_property": ["The learned potential PET-OMat, first guess at the structure, which DFT may not use (23 atoms): 11 s on 4 vCPUs (AMD EPYC).", "The learned potential PET-OMat, screening and relaxations of candidate slabs, 4 runs (at most 128 atoms): from 2.0 min (1 face) to 7.4 min (12 faces) on 16 vCPUs, summing to 14 min.", "r²SCAN relaxation in a fixed cell (46 atoms, 8 k-points, cell with vacuum, 7 steps): 88 s on 4 vCPUs (Intel Xeon 6975P-C).", "r²SCAN relaxation in a fixed cell, 4 runs (cell with vacuum): from 74 s (69 atoms, 8 k-points, 8 steps) to 4.7 min (115 atoms, 21 k-points, 6 steps) on 16 vCPUs (AMD EPYC), summing to 9.1 min.", "r²SCAN single point, 6 runs: from 26 s (23 atoms, 48 k-points) to 3.5 min (23 atoms, 704 k-points) on 4 vCPUs, summing to 8.6 min.", "r²SCAN single point, 14 runs: from 45 s (69 atoms, 8 k-points, cell with vacuum) to 11 min (138 atoms, 36 k-points, cell with vacuum) on 16 vCPUs (AMD EPYC), summing to 62 min.", "r²SCAN single point with band energies, 2 runs (bands at 22 k-points, cell with vacuum): 2.2 min (69 atoms, 12 k-points) and 9.2 min (115 atoms, 44 k-points) on 16 vCPUs (AMD EPYC).", "r²SCAN single point with band energies, 2 runs (23 atoms, bands at 1 k-point): 21 s (18 k-points) and 27 s (36 k-points) on 4 vCPUs (AMD EPYC).", "HSE06 single point with band energies (23 atoms, 18 k-points, bands at 5 k-points): 46 s on 16 vCPUs (AMD EPYC).", "HSE06 single point (69 atoms, 8 k-points, cell with vacuum): 87 min on 32 vCPUs (AMD EPYC).", "Together these used 73 vCPU-hours.", "These runs were for 5 cuts of its faces together."]}}